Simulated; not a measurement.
{"formula": "La3CuSiSe7", "space_group": "P6_3", "property": "point defect", "of": {"defect": "La vacancy"}, "method": {"name": "HSE06 supercell at one k-point, with the atoms held where r²SCAN+rVV10 left them after a search in PBEsol, and corrected for its size", "program": "VASP 6.6.1, with our DFT code for the band gap and the permittivities, and pydefect 0.10.1 for the correction", "known_error": "This sort of defect wasn't checked systematically, but donors' levels deeper than 0.1 eV were 0.3 eV from measured ones on average, and anion vacancies' 0.5 eV; it binds localised holes less deeply than our study in r²SCAN, by up to 2 eV in the widest gaps."}, "notes": ["Charges from +3 to −3 were calculated, in a supercell of 48 atoms whose images lie 10.7 Å apart. There, at one mean-value k-point, away from Γ, VASP relaxed 63 defect structures with PBEsol, and then, with r²SCAN+rVV10, the best at each charge that the defect held. A relaxation stops, often at its first step in the second functional, once it is predicted to gain under 4 meV more in the first or 8 meV in the second, and that gain is counted. One that runs out of steps may have up to 50 meV left. The size correction (after Kumagai and Oba) uses a static permittivity of 14.6 to 15.7 by axis.", "Only the nearest neighbours are listed, so longer bonds may be left out.", "The remaining notes are on the crystal's structure and ground state.", "r²SCAN+rVV10 puts Cu's and Ag's filled d levels too high, so such a compound's gap is typically 0.6 to 1.1 eV too narrow, and can close."], "caution": "Some of these results are doubtful; see the notes after them.", "values": {"host_band_gap_eV": 2.27, "stable_charges": [1, -2, -3], "further_charges_may_be_stable": true, "transition_levels": [{"charges": "+1/-2", "above_valence_band_eV": 0.6, "below_conduction_band_eV": 1.68}, {"charges": "-2/-3", "above_valence_band_eV": 0.99, "below_conduction_band_eV": 1.28}]}, "structure": {"cell": {"a": 10.713, "c": 6.099}, "sites": [["La", "6c", 0.1281, 0.3565, 0], ["Cu", "2a", 0, 0, 0.4748], ["Si", "2b", "1/3", "2/3", 0.5874], ["Se", "2b", "1/3", "2/3", 0.2191], ["Se", "6c", 0.0899, 0.2516, 0.4855], ["Se", "6c", 0.1079, 0.5837, 0.7292]], "relaxed_in": "r²SCAN+rVV10", "starting_structure": "a calculated one from the Materials Project"}, "ground_state": {"method": "r²SCAN+rVV10", "program": "our DFT code", "energy_above_hull_meV_per_atom": 0, "magnetic_order": "none"}, "notes_on_the_results": {"notes": ["VASP then ran HSE06 on eight of the defect's structures and on the perfect cell, with the atoms held. Those are the states that were stable in r²SCAN or might become so, and the hybrid hasn't tested any other charge. The valence-band top is the perfect cell's highest level, moved by r²SCAN's step from its k-point to the true top, and the gap of 2.3 eV is HSE06's by our DFT code.", "As the Fermi level rises through the gap, the defect's charge goes from +1 to −2, then −3. (+1/−2) lies 0.60 eV above the valence-band top and 1.68 eV below the conduction-band bottom. It takes more than one electron at once (negative U), and there the charge 0 lies 0.17 eV higher and −1 lies 0.06 eV higher. (−2/−3) lies 0.99 eV above the valence-band top and 1.28 eV below the conduction-band bottom.", "Counting from the valence-band top, the study from r²SCAN+rVV10's energies, in the same gap, has (+1/−2) unsettled at 0.44 eV; (−2/−3) at 1.19 eV. That study's energy at a charge of −2 isn't plain r²SCAN's, whose self-interaction tends to spread a carrier. The trapped hole's energy is taken from its orbital, as calculated in the same structure without that carrier.", "At a charge of −3, its 8 nearest Se (at first 2.98 to 3.29 Å away) move about 0.05 Å outwards, and its nearest Cu (at first 3.35 Å away) moves by under 0.05 Å on average. At a charge of −2, with one unpaired electron and 42% of the atoms' spin on one Cu, its 8 nearest Se (at first 2.98 to 3.29 Å away) move about 0.05 Å outwards, and its nearest Cu (at first 3.35 Å away) moves about 0.25 Å inwards. At a charge of +1, one Se atom nearby moves 2.2 Å towards the site, and then has 1 Cu at 2.30 Å and 2 Se at 2.49 to 2.53 Å.", "With self-interaction taken out, the study in r²SCAN traps a hole 1.19 eV from the valence-band top, at a charge of −2. Methods can differ by half an eV or more on such a carrier, even on one structure.", "At a charge of −1 or above, the vacancy's holes can bond the anions around it in many ways. So further starting structures brought those anions together, or moved one towards the empty site. The most promising new structures, if any, were also relaxed in r²SCAN+rVV10, and count where it finds them clearly lower. A still lower one isn't ruled out. Much of the conduction-band bottom lies on La, whose 4f levels r²SCAN+rVV10 misplaces, so the defect's levels are less sure than usual."]}, "run_times": {"this_property": ["Our DFT code, r²SCAN single point (24 atoms, 36 k-points): 43 s on 4 vCPUs (AMD EPYC).", "Our DFT code, r²SCAN single point (24 atoms, 96 k-points): 17 s on 16 vCPUs (AMD EPYC).", "Our DFT code, r²SCAN single point with band energies, 2 runs (24 atoms, 36 k-points): 35 s (bands at 37 k-points) and 36 s (bands at 27 k-points) on 16 vCPUs (AMD EPYC).", "Our DFT code, HSE06 single point with band energies (24 atoms, 36 k-points, bands at 3 k-points): 6.8 min on 32 vCPUs (AMD EPYC).", "Our DFT code, r²SCAN single point with band energies (24 atoms, 45 k-points, bands at 4 k-points): 44 s on 4 vCPUs (AMD EPYC).", "Our DFT code, r²SCAN DFPT Γ-point phonons, permittivity and Born charges with their ground state (24 atoms, 45 k-points, further k-points of its own for the field's response): 3.4 min on 16 vCPUs (AMD EPYC).", "pydefect, finite-size charge corrections, 84 runs: 2 to 4 s each on 4 vCPUs (AMD EPYC), summing to 3.4 min.", "Its runs, timed or not, include those on the perfect crystal, and the semilocal search for the defect's structures."]}}